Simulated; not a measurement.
{"formula": "YNiAl", "space_group": "P-62m", "property": "relaxed structure and ground state", "method": {"name": "PBE0", "program": "dft", "in_general": "The crystal is relaxed with density functional theory in a plane-wave PAW code, using PBE0, a hybrid functional with a quarter of exact exchange, with spin. DFT starts from a learned potential's guess (PET-MAD or PET-OMat) where that lies near the starting structure, and from the starting structure too where the guess goes far. A few collinear magnetic orders are tried wherever a moment survives, and the relaxation keeps the starting symmetry unless such an order lowers it. All this is at 0 K, for perfectly ordered crystals, without zero-point energy, spin–orbit coupling, a Hubbard U or long-range dispersion forces. Here r²SCAN relaxes each crystal first and searches its magnetic orders. PBE0 then relaxes it again on a coarser k-mesh, and its energy is corrected to the usual mesh by the change that r²SCAN shows between the two. In HSE06, where we tested it, that leaves an error of about 2 meV per atom in an insulator, and up to 20 in a metal. Where both functionals give a crystal no moments and a gap of over 0.15 eV, and r²SCAN shows that the coarser mesh displaces its structure, that is corrected in the same way.", "caveats": ["Elemental Ni's magnetic order and energy are in doubt, since its d orbitals have several states. In our tests in HSE06, a ferromagnet of lower symmetry lay 0.05 eV per atom below the cubic one that was compared."]}, "notes": ["PBE0 began from r²SCAN's result, and ran on a coarser k-mesh. Its energy is corrected to the usual mesh by the change that r²SCAN shows between the two, which in a metal leaves it uncertain by 5 to 20 meV per atom.", "Elemental Ni's magnetic order and energy are in doubt, since its d orbitals have several states. In our tests in HSE06, a ferromagnet of lower symmetry lay 0.05 eV per atom below the cubic one that was compared."], "structure": {"cell": {"a": 6.979, "c": 3.862}, "sites": [["Y", "3f", 0.4171, 0, 0], ["Ni", "1a", 0, 0, 0], ["Ni", "2d", "1/3", "2/3", 0.5], ["Al", "3g", 0.7685, 0, 0.5]], "relaxed_in": "PBE0", "starting_structure": "a calculated one from the Materials Project", "before_relaxation": {"space_group": "P-62m", "cell": {"a": 6.938, "c": 3.888}, "sites": [["Y", "3f", 0.417, 0, 0], ["Ni", "1a", 0, 0, 0], ["Ni", "2d", "1/3", "2/3", 0.5], ["Al", "3g", 0.7675, 0, 0.5]]}}, "values": {"volume_Å3_per_atom": 18.1, "density_g_per_cm3": 5.34, "formation_energy_eV_per_atom": -0.619, "band_gap_eV": 0.0, "magnetic_order": "none"}, "notes_on_the_results": {"notes": ["Relaxed YNiAl: space group P-62m, 9 atoms in the primitive cell, 18.10 Å³ per atom, 5.34 g/cm³", "Neighbours: Y has 5 Ni (4 at 2.85 and 1 at 2.91 Å), 6 Al (2 at 3.12 and 4 at 3.18 Å) and 4 Y at 3.63 Å. Ni1 has 6 Al at 2.52 Å and 3 Y at 2.91 Å. Ni2 has 3 Al at 2.75 Å and 6 Y at 2.85 Å. Al has 4 Ni (2 at 2.52 and 2 at 2.75 Å), 2 Al at 2.80 Å and 6 Y (2 at 3.12 and 4 at 3.18 Å). The shortest Ni–Ni distance is 3.86 Å.", "Formation energy: −0.619 eV per atom, from hcp Y (space group P6_3/mmc, ferromagnetic in the lowest state that our search found in PBE0, unlike the real metal), fcc Ni (space group Fm-3m, antiferromagnetic in the lowest state that our search found in PBE0, unlike the real metal) and fcc Al (space group Fm-3m).", "Magnetism: no moments. No lower state with moments came from a search in r²SCAN, or from a start with high spins in PBE0.", "r²SCAN had relaxed the crystal to 18.05 Å³ per atom.", "Band gap (PBE0): none, so it is a metal."]}, "run_times": {"this_calculation": ["r²SCAN single point, 7 runs (9 atoms): from 6 s (112 k-points) to 31 s (637 k-points) on 4 vCPUs, summing to 1.9 min.", "r²SCAN relaxation, 2 runs (9 atoms, 5 steps): 35 s (637 k-points) and 37 s (270 k-points) on 4 vCPUs (Intel Xeon).", "PBE0 single point, 3 runs (9 atoms, 112 k-points): from 1.7 min to 4.2 min (spin-polarised) on 16 vCPUs, summing to 9.3 min.", "PBE0 relaxation (9 atoms, 112 k-points, 5 steps): 3.8 min on 16 vCPUs (Intel Xeon).", "Together these used 3.7 vCPU-hours."]}}